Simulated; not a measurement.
{"formula": "Zr2PdH2", "space_group": "I4/mmm", "property": "relaxed structure and formation energy", "method": {"name": "r²SCAN", "program": "dft", "known_error": "On compounds other than oxides and halides in our tests, it missed measured formation enthalpies by 0.06 eV per atom and volumes by 1.6% on average. Its competing phases and elements may have used any of our builds. Put on one zero, their energies agreed within 0.13 meV per atom in nine of ten, but about one magnetic run in fifty ended in another state."}, "notes": ["A learned potential took the relaxation's first steps, and DFT finished it. No distortion of lower symmetry was looked for, except any that an order of spins or orbitals brings, so the crystal may be unstable against one.", "The hull is built from a list of measured and predicted phases of these elements, in the same method. Most of those were relaxed by a learned potential and then loosely by DFT, which in a few left the potential's cell as it was.", "In our tests the cohesive energies of 22 transition metals missed by 0.4 eV per atom on average, and a compound carries its elements' errors in proportion.", "The states at the Fermi level are averaged over about 0.1 eV.", "The formation energy leaves out zero-point energy, which matters with so much hydrogen.", "Our list of phases has no other structure of this formula, so none was compared."], "structure": {"cell": {"a": 3.216, "c": 12.487}, "sites": [["Zr", "4e", 0, 0, 0.3574], ["Pd", "2a", 0, 0, 0], ["H", "4d", 0, 0.5, 0.25]], "relaxed_in": "r²SCAN", "before_relaxation": {"source": "a calculated one from the Materials Project", "space_group": "I4/mmm", "cell": {"a": 3.189, "c": 12.845}, "sites": [["Zr", "4e", 0, 0, 0.3566], ["Pd", "2a", 0, 0, 0], ["H", "4d", 0, 0.5, 0.25]]}}, "values": {"formation_energy_eV_per_atom": -0.59, "energy_above_hull_meV_per_atom": 61, "cohesive_energy_eV_per_atom": 4.62, "band_gap_eV": 0.0, "states_at_fermi_level_per_eV_per_atom": 0.68, "unenhanced_sommerfeld_coefficient_mJ_per_K2_per_mol_of_atoms": 1.59, "density_g_per_cm3": 7.48, "volume_Å3_per_atom": 12.92, "magnetic_order": "none", "dimensions_of_bonding": 3, "is_polar": false, "nearest_neighbours_Å": {"Zr–H": 2.09, "Zr–Pd": 2.89}, "neighbours": {"Zr": "4 H at 2.09 Å, 4 Pd at 2.89 Å and 9 Zr (4 at 3.22, 4 at 3.52 and 1 at 3.56 Å)", "Pd": "8 Zr at 2.89 Å and 4 Pd at 3.22 Å", "H": "4 Zr at 2.09 Å"}, "lowest_mixture_of_other_formulas": [{"formula": "ZrH2", "space_group": "I4/mmm", "share_of_atoms": 0.6, "formation_energy_eV_per_atom": -0.633, "structure_is_from": "the Materials Project"}, {"formula": "ZrPd", "space_group": "Cmcm", "share_of_atoms": 0.4, "formation_energy_eV_per_atom": -0.68, "structure_is_from": "the Materials Project"}], "energy_above_that_mixture_meV_per_atom": 61}, "notes_on_the_results": {"notes": ["Through its 4 H, Zr shares edges with 4 Zr, and corners with 4 Zr (Zr–H–Zr 100°). That count leaves out Pd.", "The formation energy is relative to ω-Zr (lower in r²SCAN than its usual form), fcc Pd (ferromagnetic in r²SCAN, unlike the real metal; the moments lower that metal by about 10 meV per Pd atom) and H₂ molecules.", "The relaxed crystal is itself among the listed phases, one from the Materials Project, and the Materials Project or the COD lists a sample in its space group.", "No lower state came from starting with parallel or opposed spins."]}, "run_times": {"relaxation_and_ground_state": ["r²SCAN single point, 11 runs: from 6 s (5 atoms, 512 k-points, light settings) to 17 s (10 atoms, 256 k-points, spin-polarised, light settings) on 4 vCPUs (AMD EPYC), summing to 2.0 min.", "r²SCAN relaxation (5 atoms, 576 k-points, 8 steps): 11 s on 4 vCPUs (AMD EPYC).", "r²SCAN single point with band energies (5 atoms, 800 k-points, bands at 283 k-points): 11 s on 4 vCPUs (AMD EPYC).", "Together these used 9.4 vCPU-minutes."]}}